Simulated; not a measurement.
{"formula": "KTlHgSnTe4", "space_group": "I222", "property": "relaxed structure and formation energy", "method": {"name": "r²SCAN+rVV10", "program": "our DFT code"}, "notes": ["A learned potential took the relaxation's first steps, and DFT finished it. No distortion of lower symmetry was looked for, except any that an order of spins or orbitals brings, so the crystal may be unstable against one.", "The values with spin–orbit coupling rest on a further run, with no atom moved. All the others leave it out. In our tests on six compounds, our DFT code and VASP differed by 0.01 eV per atom on average in the coupling's effect on the formation energy.", "The hull is built from a list of measured and predicted phases of these elements, in the same method. Most of those were relaxed by a learned potential and then loosely by DFT, which in a few left the potential's cell as it was.", "Without spin–orbit coupling, which lowers free atoms of Tl, Pb, Bi and Po, the cohesive energy is too high.", "Our list of phases has no other structure of this formula, so none was compared.", "Without spin–orbit coupling, a narrow gap in r²SCAN+rVV10 of a compound of Sb, Te, Hg or Tl can be too wide as well as too narrow.", "With spin–orbit coupling a gap in r²SCAN+rVV10 is usually too narrow, so it needn't be nearer the real one than the gap without."], "values": {"formation_energy_eV_per_atom": -0.498, "energy_above_hull_meV_per_atom": 0, "cohesive_energy_eV_per_atom": 2.69, "band_gap_eV": 0.99, "gap_is_direct": false, "least_direct_gap_eV": 1.09, "density_g_per_cm3": 6.78, "volume_Å3_per_atom": 32.87, "magnetic_order": "none", "formation_energy_with_spin_orbit_eV_per_atom": -0.483, "band_gap_with_spin_orbit_eV": 0.79, "least_direct_gap_with_spin_orbit_eV": 0.87, "dimensions_of_bonding": 3, "is_polar": false, "nearest_neighbours_Å": {"Sn–Te": 2.78, "Hg–Te": 2.89, "Tl–Te": 3.56, "K–Te": 3.59}, "neighbours": {"K": "8 Te (4 at 3.59 and 4 at 3.64 Å) and 2 Tl at 3.64 Å", "Tl": "8 Te (4 at 3.56 and 4 at 3.67 Å) and 2 K at 3.64 Å", "Hg": "4 Te at 2.89 Å [HgTe₄ tetrahedron, angles 98 to 116°]", "Sn": "4 Te at 2.78 Å [SnTe₄ tetrahedron, angles 103 to 113°]", "Te": "1 Sn at 2.78 Å, 1 Hg at 2.89 Å (Sn–Te–Hg 80°), 2 Tl at 3.56 and 3.67 Å and 2 K at 3.59 and 3.64 Å"}, "shortest_distances_of_other_pairs_Å": {"Hg–Sn": 3.64}, "lowest_mixture_of_other_formulas": [{"formula": "K2HgSnTe4", "space_group": "I-42m", "share_of_atoms": 0.5, "formation_energy_eV_per_atom": -0.693, "structure_is_from": "the Materials Project"}, {"formula": "Tl2HgSnTe4", "space_group": "I-42m", "share_of_atoms": 0.5, "formation_energy_eV_per_atom": -0.294, "structure_is_from": "the Materials Project"}], "energy_above_that_mixture_meV_per_atom": -5}, "structure": {"cell": {"a": 7.276, "b": 8.448, "c": 8.558}, "sites": [["K", "2a", 0, 0, 0], ["Tl", "2b", 0.5, 0, 0], ["Hg", "2d", 0, 0.5, 0], ["Sn", "2c", 0, 0, 0.5], ["Te", "8k", 0.2391, 0.1814, 0.6803]], "relaxed_in": "r²SCAN+rVV10", "before_relaxation": {"source": "a calculated one from the Open Quantum Materials Database", "space_group": "I222", "cell": {"a": 7.402, "b": 8.624, "c": 8.789}, "sites": [["K", "2a", 0, 0, 0], ["Tl", "2b", 0.5, 0, 0], ["Hg", "2d", 0, 0.5, 0], ["Sn", "2c", 0, 0, 0.5], ["Te", "8k", 0.2378, 0.1791, 0.6784]]}}, "notes_on_the_results": {"notes": ["Through its 8 Te, Tl shares edges with 2 Hg and 2 Sn, and corners with 8 Tl, 4 Hg and 4 Sn. Through its 4 Te, Hg shares edges with 2 Tl and 2 Sn, and corners with 4 Tl. Through its 4 Te, Sn shares edges with 2 Tl and 2 Hg, and corners with 4 Tl. That count leaves out K.", "The formation energy is relative to bcc K, hcp Tl, solid Hg, grey Sn and trigonal Te.", "No moments survive from a start with parallel spins.", "The band gap is indirect, from a point near k = (0, 0.25, 0.12) to a point near k = (0.27, 0.5, 0.5). The least direct gap lies at a point near k = (0.26, 0.5, 0.5). Here k is in the reciprocal axes of the conventional cell."], "on_the_method": {"known_error": "On compounds with a large volume per atom in our tests, it missed measured formation enthalpies by 0.06 eV per atom and volumes by 1.7% on average. Its competing phases and elements may have used any of our builds. Put on one zero, their energies agreed within 0.13 meV per atom in nine of ten, but about one magnetic run in fifty ended in another state."}}, "run_times": {"relaxation_and_ground_state": ["The learned potential PET-MAD, first guess at the structure, which DFT may not use (8 atoms): 12 s on 4 vCPUs (AMD EPYC).", "Our DFT code, r²SCAN+rVV10 single point, 3 runs (8 atoms): from 4 s (3×3×3 k-mesh) to 9 s (144 k-points) on 4 vCPUs (AMD EPYC), summing to 21 s.", "Our DFT code, r²SCAN+rVV10 relaxation (8 atoms, 32 k-points, 6 steps): 10 s on 4 vCPUs (AMD EPYC).", "Our DFT code, r²SCAN+rVV10 single point with band energies, 3 runs (8 atoms, 32 k-points): from 10 s (bands at 54 k-points) to 13 s (bands at 68 k-points) on 4 vCPUs (AMD EPYC), summing to 33 s.", "Our DFT code, r²SCAN+rVV10+SOC single point with band energies, 2 runs (8 atoms, 3×3×3 k-mesh): 8 s (with a search for the band edges over many further k-points) and 20 s (bands at 12 k-points) on 16 vCPUs (Intel Xeon).", "Together these used 13 vCPU-minutes."]}}